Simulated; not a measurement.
{"formula": "C20H8CoN6S8", "space_group": "P-1", "property": "electric field gradients and quadrupole couplings", "method": {"name": "r²SCAN+rVV10", "program": "dft", "known_error": "In our tests on 74 crystals, none a known magnet or with a U, 83 quadrupole couplings lay typically 10% from the measured ones, but small ones can be far off, and in four salts with nearly degenerate d orbitals Fe's Mössbauer splittings were mostly 1.6 to 3 times too large."}, "notes": ["The gradients are for atoms at rest. Vzz is the tensor's principal value of largest size. A coupling is the size of eQVzz/h, for the isotope's tabulated quadrupole moment Q (Stone, IAEA, INDC(NDS)-0833, 2021). A site's number counts its element's sites in the structure's order.", "The gradients are those of the magnetic state, whose order, uneven filling of the orbitals or slight distortion can give a site a gradient or an asymmetry that the structure's symmetry forbids. Where it makes a site's atoms differ, the largest is given. An NQR line leaves out the hyperfine field of that order, which would split it.", "Our tests had no ²H, and no ¹⁴N in a molecule. Where water or a CH₃, NH₃ or NH₄ group turns, a measured coupling is an average, and can be far smaller.", "The remaining notes are on the crystal's structure and ground state.", "Without a U, the gap in r²SCAN+rVV10 of a compound with moments on an open d shell can be several times too narrow.", "r²SCAN+rVV10 can choose the wrong magnetic order, or give one to a crystal that really has none."], "caution": "Some of these results are doubtful; see the notes after them.", "values": {"sites": {"Co": {"Vzz_1e21_V_per_m2": 7.0, "asymmetry": 0.76, "Vzz_axis": "at 68° to its shortest bond (to S)", "isotope": "59Co", "quadrupole_coupling_size_MHz": 71.1, "highest_NQR_line_MHz": 14.3}, "C1": {"Vzz_1e21_V_per_m2": 2.78, "asymmetry": 0.53}, "C2": {"Vzz_1e21_V_per_m2": -3.26, "asymmetry": 0.07}, "C3": {"Vzz_1e21_V_per_m2": -0.8, "asymmetry": 0.79}, "C4": {"Vzz_1e21_V_per_m2": -2.21, "asymmetry": 0.24}, "C5": {"Vzz_1e21_V_per_m2": 3.77, "asymmetry": 0.21}, "C6": {"Vzz_1e21_V_per_m2": 0.84, "asymmetry": 0.73}, "C7": {"Vzz_1e21_V_per_m2": -2.19, "asymmetry": 0.36}, "C8": {"Vzz_1e21_V_per_m2": 3.69, "asymmetry": 0.11}, "C9": {"Vzz_1e21_V_per_m2": -3.48, "asymmetry": 0.04}, "C10": {"Vzz_1e21_V_per_m2": 2.6, "asymmetry": 0.51}, "N1": {"Vzz_1e21_V_per_m2": -8.1, "asymmetry": 0.21, "isotope": "14N", "quadrupole_coupling_size_MHz": 4.0, "highest_NQR_line_MHz": 3.21}, "N2": {"Vzz_1e21_V_per_m2": -6.54, "asymmetry": 0.98, "isotope": "14N", "quadrupole_coupling_size_MHz": 3.23, "highest_NQR_line_MHz": 3.22}, "N3": {"Vzz_1e21_V_per_m2": -7.84, "asymmetry": 0.22, "isotope": "14N", "quadrupole_coupling_size_MHz": 3.88, "highest_NQR_line_MHz": 3.12}, "H1": {"Vzz_1e21_V_per_m2": 2.89, "asymmetry": 0.07, "isotope": "2H", "quadrupole_coupling_size_MHz": 0.2, "highest_NQR_line_MHz": 0.153}, "H2": {"Vzz_1e21_V_per_m2": 2.76, "asymmetry": 0.05, "isotope": "2H", "quadrupole_coupling_size_MHz": 0.191, "highest_NQR_line_MHz": 0.145}, "H3": {"Vzz_1e21_V_per_m2": 2.88, "asymmetry": 0.06, "isotope": "2H", "quadrupole_coupling_size_MHz": 0.199, "highest_NQR_line_MHz": 0.152}, "H4": {"Vzz_1e21_V_per_m2": 2.86, "asymmetry": 0.04, "isotope": "2H", "quadrupole_coupling_size_MHz": 0.198, "highest_NQR_line_MHz": 0.15}, "S1": {"Vzz_1e21_V_per_m2": 17.6, "asymmetry": 0.28, "isotope": "33S", "quadrupole_coupling_size_MHz": 29.5, "highest_NQR_line_MHz": 15.0}, "S2": {"Vzz_1e21_V_per_m2": 17.3, "asymmetry": 0.15, "isotope": "33S", "quadrupole_coupling_size_MHz": 29.0, "highest_NQR_line_MHz": 14.6}, "S3": {"Vzz_1e21_V_per_m2": 16.8, "asymmetry": 0.24, "isotope": "33S", "quadrupole_coupling_size_MHz": 28.2, "highest_NQR_line_MHz": 14.2}, "S4": {"Vzz_1e21_V_per_m2": 18.2, "asymmetry": 0.22, "isotope": "33S", "quadrupole_coupling_size_MHz": 30.5, "highest_NQR_line_MHz": 15.4}}}, "structure": {"cell": {"a": 6.892, "b": 7.116, "c": 12.791, "alpha": 78.6, "beta": 79.3, "gamma": 71.86}, "sites": [["Co", "1a", 0, 0, 0], ["C", "2i", 0.0655, 0.3338, 0.648], ["C", "2i", 0.115, 0.8404, 0.6695], ["C", "2i", 0.1223, 0.8773, 0.773], ["C", "2i", 0.1431, 0.3465, 0.739], ["C", "2i", 0.2036, 0.2798, 0.5585], ["C", "2i", 0.3095, 0.8422, 0.8089], ["C", "2i", 0.3573, 0.3029, 0.7391], ["C", "2i", 0.4165, 0.2365, 0.5589], ["C", "2i", 0.4992, 0.759, 0.7483], ["C", "2i", 0.4962, 0.2457, 0.6485], ["N", "2i", 0.116, 0.8072, 0.5842], ["N", "2i", 0.1881, 0.4143, 0.9198], ["N", "2i", 0.3415, 0.3163, 0.2967], ["H", "2i", 0.0988, 0.6285, 0.3528], ["H", "2i", 0.1461, 0.2701, 0.4872], ["H", "2i", 0.3391, 0.7909, 0.3515], ["H", "2i", 0.4786, 0.8044, 0.5124], ["S", "2i", 0.0034, 0.4126, 0.8596], ["S", "2i", 0.1033, 0.0374, 0.1437], ["S", "2i", 0.3196, 0.8885, 0.9345], ["S", "2i", 0.4163, 0.3268, 0.8596]], "relaxed_in": "r²SCAN+rVV10", "starting_structure": "a measured one from the Crystallography Open Database"}, "ground_state": {"method": "r²SCAN+rVV10", "program": "dft", "energy_above_hull_meV_per_atom": 363, "magnetic_order": "ferromagnetic", "kind_of_order_is_decided_in_this_method": false}, "notes_on_the_results": {"notes": ["By Löwdin's projections, Co's d orbitals hold 7.73 electrons, and dxy + dx²−y² − (dxz + dyz)/2 − dz² is +0.18, with z along the axis of Vzz. These counts move charge from anions to cations, so they compare only between sites with like neighbours, and to about 0.03 electron. A positive imbalance makes Vzz more positive, but uneven p orbitals, which aren't counted, often outweigh it.", "Where the asymmetry is near 1, Vzz's sign and axis say little.", "The remaining notes are on the crystal's structure and ground state.", "The magnetic order is undecided, since the lowest states are too close to rank with confidence."]}, "run_times": {"this_property": ["r²SCAN+rVV10 single point with electric field gradients (43 atoms, 96 k-points, spin-polarised): 2.2 min on 16 vCPUs (AMD EPYC).", "r²SCAN+rVV10 single point (43 atoms, 96 k-points, spin-polarised): 3.1 min on 16 vCPUs (AMD EPYC).", "Together these used 85 vCPU-minutes."]}}